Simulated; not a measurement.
{"formula": "V2O5", "space_group": "Pmmn", "property": "the gap in a hybrid whose share of exact exchange follows the crystal's screening", "method": {"name": "a dielectric-dependent hybrid, starting from the crystal as relaxed in r²SCAN+rVV10", "program": "dft", "run_in": "DD-r²SCANH", "in_general": "DD-r²SCANH is r²SCAN with a share 1/ε∞ of exact exchange at every range. Elements beyond Ni bring spin–orbit coupling, except beside some lanthanides. Zero-point motion, narrowing wide gaps by up to 1 eV, is omitted. Allowing for both, over 39 solids (Riemelmoser et al., 2026, Nat. Commun. 17, 8323) its mean error was 0.1 eV for gaps under 4.5 eV and 0.4 above. HSE06 rivals it only below 2 eV. The DFT code gives the permittivity and the levels, and our own scripts find the band edges among them.", "caveats": ["This hybrid has no fitted number, but its authors chose r²SCAN as its base by agreement with measured band gaps, and this crystal may have been among those compared."]}, "caution": "Some of these results are doubtful; see the notes after them.", "structure": {"origin_choice": 2, "cell": {"a": 3.535, "b": 11.564, "c": 4.222}, "sites": [["V", "4e", 0.25, 0.1018, 0.1118], ["O", "2a", 0.25, 0.25, 1.0064], ["O", "4e", 0.25, 0.1032, 0.4852], ["O", "4e", 0.25, 0.5687, 0.9962]], "relaxed_in": "r²SCAN+rVV10", "starting_structure": "a measured one from the Crystallography Open Database"}, "values": {"band_gap_by_DD-r²SCANH_in_eV": 3.73, "excess_of_the_least_direct_gap_over_the_band_gap_by_DD-r²SCANH_in_eV": 0.35, "electronic_permittivity_by_r²SCAN": 5.26}, "notes_on_the_results": {"notes": ["The DFT code calculated the crystal as relaxed in r²SCAN+rVV10, with no atom moved, in the dielectric-dependent hybrid DD-r²SCANH, which here is r²SCAN with 19.0% exact exchange at every range.", "That share is the inverse of the electronic permittivity, which by perturbation theory in r²SCAN is 5.26, the mean of the principal values 3.89, 5.74 and 6.15. One share is a rough description of screening that differs so much by direction.", "Band gap in DD-r²SCANH, without spin–orbit coupling: 3.73 eV, indirect, from a point near k = (0.47, 0, 0.5) to Γ. The least direct gap is 4.09 eV, at the zone-boundary point k = (0, 0, 0.5). Here k is in the reciprocal axes of the conventional cell."]}, "run_times": {"this_calculation": ["r²SCAN DFPT permittivity and Born charges with their ground state (14 atoms, 100 k-points, further k-points of its own for the field's response): 11 s on 16 vCPUs (AMD EPYC).", "r²SCAN-based global hybrid single point with band energies (14 atoms, 64 k-points, bands at 3 k-points): 1.9 min on 16 vCPUs (Intel Xeon).", "Together these used 33 vCPU-minutes."]}}